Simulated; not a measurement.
{"series": "Responses to fields and strains: HfO2 with 2 Al on cation sites and 1 anion vacancy, in a cell of 32 formula units, as a (111) film", "what_changes": "the strain", "about": "These values are gathered from the members' own records, and the series may have further members that aren't given here. A pair of members is compared in the methods that have both. The methods disagree on it if two put it in opposite orders, each by more than any stated margin, and it's otherwise too close to tell if one is within that margin. Signs are counted likewise. A percentage is null where the mean size is within the margin. Agreement between methods doesn't show that they're right.", "quantities": [{"quantity": "the polar phase's static permittivity normal to the film", "methods_and_checks": ["DFT, for one domain at 0 K, from structures that the learned potential PET-MAD proposed. Each functional has its own relaxations. Against measurements, the static permittivity of stress-free cells in r²SCAN+rVV10 had errors of −31 to +145% (8 values) in HfO2 and its alloys and −11 to +27% (6 values) in ZrO2 and its alloys."], "members": [{"member": "-3%", "note": "No value in r²SCAN+rVV10. It relaxed to a structure nearer to the tetragonal phase."}, {"member": "-2%", "note": "In every method the polar cell lies 34 to 39% of the way from the pure phase to the tetragonal phase, so its piezoelectric constants can be far from an undistorted one's.", "r²SCAN+rVV10": 23.7, "r²SCAN": 24.3, "PBEsol": 25.4, "LDA": 25.6}, {"member": "-1%", "r²SCAN+rVV10": 24.3, "r²SCAN": 24.7, "PBEsol": 25.6, "LDA": 24.9}, {"member": "0%", "r²SCAN+rVV10": 24.5, "r²SCAN": 24.2, "PBEsol": 26.0, "LDA": 24.5}, {"member": "1%", "r²SCAN+rVV10": 24.1, "r²SCAN": 24.8, "PBEsol": 25.3, "LDA": 24.3}, {"member": "2%", "r²SCAN+rVV10": 24.2}, {"member": "3%", "note": "No value in r²SCAN+rVV10. It distorted past our own limits for counting it as that phase, or changed its variant."}], "agreement": {"margin": 0.2, "all methods": {"on_each_member's_sign": {"agree": 4, "disagree": 0}, "on_each_pair's_order": {"agree": 0, "disagree": 5, "too_close_to_tell": 1}}, "r²SCAN against r²SCAN+rVV10": {"on_each_member's_sign": {"agree": 4, "disagree": 0}, "on_each_pair's_order": {"agree": 2, "disagree": 1, "too_close_to_tell": 3}, "mean_difference": 0.35, "mean_absolute_difference_as_percent_of_the_mean_size": 2.1, "mean_absolute_difference_in_changes_between_members_as_percent_of_their_mean_size": 123.1}, "PBEsol against r²SCAN+rVV10": {"on_each_member's_sign": {"agree": 4, "disagree": 0}, "on_each_pair's_order": {"agree": 2, "disagree": 0, "too_close_to_tell": 4}, "mean_difference": 1.42, "mean_absolute_difference_as_percent_of_the_mean_size": 5.9, "mean_absolute_difference_in_changes_between_members_as_percent_of_their_mean_size": 65.4}, "LDA against r²SCAN+rVV10": {"on_each_member's_sign": {"agree": 4, "disagree": 0}, "on_each_pair's_order": {"agree": 0, "disagree": 3, "too_close_to_tell": 3}, "mean_difference": 0.675, "mean_absolute_difference_as_percent_of_the_mean_size": 2.8, "mean_absolute_difference_in_changes_between_members_as_percent_of_their_mean_size": 234.6}}}, {"quantity": "the polar phase's e33, in C/m²", "methods_and_checks": ["DFT, for one domain at 0 K, from structures that the learned potential PET-MAD proposed. Each functional has its own relaxations. Signs are for an axis along the polarisation, as counted from the fluorite structure. This quantity wasn't checked against measurements in HfO2 or ZrO2."], "members": [{"member": "-3%", "note": "No value in r²SCAN+rVV10. It relaxed to a structure nearer to the tetragonal phase."}, {"member": "-2%", "note": "In every method the polar cell lies 34 to 39% of the way from the pure phase to the tetragonal phase, so its piezoelectric constants can be far from an undistorted one's.", "r²SCAN+rVV10": -1.18, "r²SCAN": -1.0, "PBEsol": -1.05, "LDA": -0.95}, {"member": "-1%", "r²SCAN+rVV10": -1.62, "r²SCAN": -1.47, "PBEsol": -1.45, "LDA": -1.52}, {"member": "0%", "r²SCAN+rVV10": -1.55, "r²SCAN": -1.28, "PBEsol": -1.52, "LDA": -1.36}, {"member": "1%", "r²SCAN+rVV10": -1.34, "r²SCAN": -1.35, "PBEsol": -1.34, "LDA": -1.44}, {"member": "2%", "r²SCAN+rVV10": -1.35}, {"member": "3%", "note": "No value in r²SCAN+rVV10. It distorted past our own limits for counting it as that phase, or changed its variant."}], "agreement": {"margin": 0.015, "all methods": {"on_each_member's_sign": {"agree": 4, "disagree": 0}, "on_each_pair's_order": {"agree": 4, "disagree": 2}}, "r²SCAN against r²SCAN+rVV10": {"on_each_member's_sign": {"agree": 4, "disagree": 0}, "on_each_pair's_order": {"agree": 5, "disagree": 1}, "mean_difference": 0.148, "mean_absolute_difference_as_percent_of_the_mean_size": 10.7, "mean_absolute_difference_in_changes_between_members_as_percent_of_their_mean_size": 56.9}, "PBEsol against r²SCAN+rVV10": {"on_each_member's_sign": {"agree": 4, "disagree": 0}, "on_each_pair's_order": {"agree": 5, "disagree": 1}, "mean_difference": 0.0825, "mean_absolute_difference_as_percent_of_the_mean_size": 5.8, "mean_absolute_difference_in_changes_between_members_as_percent_of_their_mean_size": 39.9}, "LDA against r²SCAN+rVV10": {"on_each_member's_sign": {"agree": 4, "disagree": 0}, "on_each_pair's_order": {"agree": 5, "disagree": 1}, "mean_difference": 0.105, "mean_absolute_difference_as_percent_of_the_mean_size": 10.9, "mean_absolute_difference_in_changes_between_members_as_percent_of_their_mean_size": 70.6}}}, {"quantity": "the polar phase's d33 with its plane clamped, in pm/V", "methods_and_checks": ["DFT, for one domain at 0 K, from structures that the learned potential PET-MAD proposed. Each functional has its own relaxations. Signs are for an axis along the polarisation, as counted from the fluorite structure. This quantity wasn't checked against measurements in HfO2 or ZrO2."], "members": [{"member": "-3%", "note": "No value in r²SCAN+rVV10. It relaxed to a structure nearer to the tetragonal phase."}, {"member": "-2%", "note": "In every method the polar cell lies 34 to 39% of the way from the pure phase to the tetragonal phase, so its piezoelectric constants can be far from an undistorted one's. The polar phase's softest strain has a modulus of 88 GPa in r²SCAN+rVV10, 88 GPa in r²SCAN, 79 GPa in PBEsol and 48 GPa in LDA, so the constants d that involve it are uncertain.", "r²SCAN+rVV10": -4.03, "r²SCAN": -5.14, "PBEsol": -3.16, "LDA": 5.01}, {"member": "-1%", "r²SCAN+rVV10": -5.22, "r²SCAN": -5.36, "PBEsol": -4.9, "LDA": -4.47}, {"member": "0%", "r²SCAN+rVV10": -3.75, "r²SCAN": -3.06, "PBEsol": -3.8, "LDA": -2.16}, {"member": "1%", "r²SCAN+rVV10": -1.97, "r²SCAN": -2.04, "PBEsol": -2.17, "LDA": -1.18}, {"member": "2%", "r²SCAN+rVV10": 1.45}, {"member": "3%", "note": "No value in r²SCAN+rVV10. It distorted past our own limits for counting it as that phase, or changed its variant."}], "agreement": {"margin": 0.05, "all methods": {"on_each_member's_sign": {"agree": 3, "disagree": 1}, "on_each_pair's_order": {"agree": 4, "disagree": 2}}, "r²SCAN against r²SCAN+rVV10": {"on_each_member's_sign": {"agree": 4, "disagree": 0}, "on_each_pair's_order": {"agree": 6, "disagree": 0}, "mean_difference": -0.158, "mean_absolute_difference_as_percent_of_the_mean_size": 13.4, "mean_absolute_difference_in_changes_between_members_as_percent_of_their_mean_size": 54.5}, "PBEsol against r²SCAN+rVV10": {"on_each_member's_sign": {"agree": 4, "disagree": 0}, "on_each_pair's_order": {"agree": 5, "disagree": 1}, "mean_difference": 0.235, "mean_absolute_difference_as_percent_of_the_mean_size": 9.6, "mean_absolute_difference_in_changes_between_members_as_percent_of_their_mean_size": 35.7}, "LDA against r²SCAN+rVV10": {"on_each_member's_sign": {"agree": 3, "disagree": 1}, "on_each_pair's_order": {"agree": 4, "disagree": 2}, "mean_difference": 3.04, "mean_absolute_difference_as_percent_of_the_mean_size": 81.3, "mean_absolute_difference_in_changes_between_members_as_percent_of_their_mean_size": 255.9}}}, {"quantity": "the tetragonal phase's static permittivity normal to the film, with its fourfold axis at about 55° to the film's normal", "methods_and_checks": ["DFT, for one domain at 0 K, from structures that the learned potential PET-MAD proposed. Each functional has its own relaxations. Against measurements, the static permittivity of stress-free cells in r²SCAN+rVV10 had errors of −31 to +145% (8 values) in HfO2 and its alloys and −11 to +27% (6 values) in ZrO2 and its alloys."], "members": [{"member": "-3%", "note": "In every method the tetragonal cell has distorted with the cell's own period, and only 8 to 23% of the Hf and Zr that could have eight bonds keep them. That can halve its permittivity.", "r²SCAN+rVV10": 20.1, "r²SCAN": 19.1, "PBEsol": 20.7, "LDA": 22.3}, {"member": "-2%", "note": "In every method the tetragonal cell has distorted with the cell's own period, and only 27 to 34% of the Hf and Zr that could have eight bonds keep them. That can halve its permittivity.", "r²SCAN+rVV10": 26.4, "r²SCAN": 27.6, "PBEsol": 28.3, "LDA": 27.3}, {"member": "-1%", "note": "In every method the tetragonal cell has distorted with the cell's own period, and only 30 to 34% of the Hf and Zr that could have eight bonds keep them. That can halve its permittivity.", "r²SCAN+rVV10": 27.7, "r²SCAN": 28.0, "PBEsol": 29.4, "LDA": 28.8}, {"member": "0%", "note": "In every method the tetragonal cell has distorted with the cell's own period, and only 42 to 50% of the Hf and Zr that could have eight bonds keep them. That can halve its permittivity.", "r²SCAN+rVV10": 29.3, "r²SCAN": 30.0, "PBEsol": 31.4, "LDA": 30.0}, {"member": "1%", "note": "In every method the tetragonal cell has distorted with the cell's own period, and only 46% of the Hf and Zr that could have eight bonds keep them. That can halve its permittivity.", "r²SCAN+rVV10": 28.9, "r²SCAN": 30.9, "PBEsol": 32.6, "LDA": 31.8}, {"member": "2%", "note": "In every method the tetragonal cell has distorted with the cell's own period, and only 34 to 38% of the Hf and Zr that could have eight bonds keep them. That can halve its permittivity.", "r²SCAN+rVV10": 32.1, "r²SCAN": 28.1, "PBEsol": 27.4, "LDA": 26.9}, {"member": "3%", "note": "In every method the tetragonal cell has distorted with the cell's own period, and only 27 to 34% of the Hf and Zr that could have eight bonds keep them. That can halve its permittivity.", "r²SCAN+rVV10": 26.8, "LDA": 23.6}], "agreement": {"margin": 0.3, "all methods": {"on_each_member's_sign": {"agree": 7, "disagree": 0}, "on_each_pair's_order": {"agree": 15, "disagree": 6}}, "LDA against r²SCAN+rVV10": {"on_each_member's_sign": {"agree": 7, "disagree": 0}, "on_each_pair's_order": {"agree": 15, "disagree": 6}, "mean_difference": -0.0857, "mean_absolute_difference_as_percent_of_the_mean_size": 8.5, "mean_absolute_difference_in_changes_between_members_as_percent_of_their_mean_size": 80.9}, "r²SCAN against r²SCAN+rVV10": {"on_each_member's_sign": {"agree": 6, "disagree": 0}, "on_each_pair's_order": {"agree": 11, "disagree": 3, "too_close_to_tell": 1}, "mean_difference": -0.133, "mean_absolute_difference_as_percent_of_the_mean_size": 5.6, "mean_absolute_difference_in_changes_between_members_as_percent_of_their_mean_size": 52.9}, "PBEsol against r²SCAN+rVV10": {"on_each_member's_sign": {"agree": 6, "disagree": 0}, "on_each_pair's_order": {"agree": 10, "disagree": 5}, "mean_difference": 0.883, "mean_absolute_difference_as_percent_of_the_mean_size": 8.9, "mean_absolute_difference_in_changes_between_members_as_percent_of_their_mean_size": 66.8}}}, {"quantity": "the monoclinic phase's static permittivity normal to the film, with its long axis (when stress-free) at about 55° to the film's normal, its twofold axis at about 55° to the film's normal and the normal within its acute angle", "methods_and_checks": ["DFT, for one domain at 0 K, from structures that the learned potential PET-MAD proposed. Each functional has its own relaxations. Against measurements, the static permittivity of stress-free cells in r²SCAN+rVV10 had errors of −31 to +145% (8 values) in HfO2 and its alloys and −11 to +27% (6 values) in ZrO2 and its alloys."], "members": [{"member": "-2%", "note": "In every method the monoclinic cell lies 25 to 33% of the way from the pure phase to the polar phase or the tetragonal phase, so its permittivity can be far from an undistorted one's.", "r²SCAN+rVV10": 18.6, "r²SCAN": 18.8, "PBEsol": 19.6, "LDA": 19.0}, {"member": "-1%", "note": "In every method the monoclinic cell lies 35 to 37% of the way from the pure phase to the tetragonal phase, so its permittivity can be far from an undistorted one's.", "r²SCAN+rVV10": 21.1, "r²SCAN": 21.2, "PBEsol": 21.6, "LDA": 20.7}, {"member": "0%", "note": "In every method the monoclinic cell lies 25 to 41% of the way from the pure phase to the polar phase or the tetragonal phase, so its permittivity can be far from an undistorted one's.", "r²SCAN+rVV10": 21.1, "r²SCAN": 21.1, "PBEsol": 21.9, "LDA": 30.2}, {"member": "1%", "note": "In every method the monoclinic cell lies 30 to 33% of the way from the pure phase to the polar phase, so its permittivity can be far from an undistorted one's.", "r²SCAN+rVV10": 21.0, "r²SCAN": 20.7, "PBEsol": 22.3}], "agreement": {"margin": 0.2, "all methods": {"on_each_member's_sign": {"agree": 4, "disagree": 0}, "on_each_pair's_order": {"agree": 3, "disagree": 2, "too_close_to_tell": 1}}, "r²SCAN against r²SCAN+rVV10": {"on_each_member's_sign": {"agree": 4, "disagree": 0}, "on_each_pair's_order": {"agree": 3, "disagree": 0, "too_close_to_tell": 3}, "mean_difference": 0.0, "mean_absolute_difference_as_percent_of_the_mean_size": 0.7, "mean_absolute_difference_in_changes_between_members_as_percent_of_their_mean_size": 21.1}, "PBEsol against r²SCAN+rVV10": {"on_each_member's_sign": {"agree": 4, "disagree": 0}, "on_each_pair's_order": {"agree": 3, "disagree": 0, "too_close_to_tell": 3}, "mean_difference": 0.9, "mean_absolute_difference_as_percent_of_the_mean_size": 4.4, "mean_absolute_difference_in_changes_between_members_as_percent_of_their_mean_size": 34.2}, "LDA against r²SCAN+rVV10": {"on_each_member's_sign": {"agree": 3, "disagree": 0}, "on_each_pair's_order": {"agree": 2, "disagree": 0, "too_close_to_tell": 1}, "mean_difference": 3.03, "mean_absolute_difference_as_percent_of_the_mean_size": 16.3, "mean_absolute_difference_in_changes_between_members_as_percent_of_their_mean_size": 380.0}}}, {"quantity": "the monoclinic phase's static permittivity normal to the film, with its long axis (when stress-free) at about 55° to the film's normal, its twofold axis at about 55° to the film's normal and the normal within its obtuse angle", "methods_and_checks": ["DFT, for one domain at 0 K, from structures that the learned potential PET-MAD proposed. Each functional has its own relaxations. Against measurements, the static permittivity of stress-free cells in r²SCAN+rVV10 had errors of −31 to +145% (8 values) in HfO2 and its alloys and −11 to +27% (6 values) in ZrO2 and its alloys."], "members": [{"member": "2%", "r²SCAN+rVV10": 18.4, "r²SCAN": 18.6, "PBEsol": 19.3, "LDA": 18.5}, {"member": "3%", "r²SCAN+rVV10": 17.8, "r²SCAN": 18.0, "PBEsol": 18.7, "LDA": 18.0}], "agreement": {"margin": 0.2, "all methods": {"on_each_member's_sign": {"agree": 2, "disagree": 0}, "on_each_pair's_order": {"agree": 1, "disagree": 0}}, "r²SCAN against r²SCAN+rVV10": {"on_each_member's_sign": {"agree": 2, "disagree": 0}, "on_each_pair's_order": {"agree": 1, "disagree": 0}, "mean_difference": 0.2, "mean_absolute_difference_as_percent_of_the_mean_size": 1.1, "mean_absolute_difference_in_changes_between_members_as_percent_of_their_mean_size": 0.0}, "PBEsol against r²SCAN+rVV10": {"on_each_member's_sign": {"agree": 2, "disagree": 0}, "on_each_pair's_order": {"agree": 1, "disagree": 0}, "mean_difference": 0.9, "mean_absolute_difference_as_percent_of_the_mean_size": 5.0, "mean_absolute_difference_in_changes_between_members_as_percent_of_their_mean_size": 0.0}, "LDA against r²SCAN+rVV10": {"on_each_member's_sign": {"agree": 2, "disagree": 0}, "on_each_pair's_order": {"agree": 1, "disagree": 0}, "mean_difference": 0.15, "mean_absolute_difference_as_percent_of_the_mean_size": 0.8, "mean_absolute_difference_in_changes_between_members_as_percent_of_their_mean_size": 16.7}}}]}